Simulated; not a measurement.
{"formula": "Na2TiO2F", "space_group": "C2/m", "property": "electric field gradients and quadrupole couplings", "method": {"name": "r²SCAN+U (U = 1.4 eV on Ti)", "program": "dft", "known_error": "In our tests on 74 crystals, none a known magnet or with a U, 83 quadrupole couplings lay typically 10% from the measured ones, but small ones can be far off, and in four salts with nearly degenerate d orbitals Fe's Mössbauer splittings were mostly 1.6 to 3 times too large."}, "notes": ["The gradients are for atoms at rest. Vzz is the tensor's principal value of largest size. A coupling is the size of eQVzz/h, for the isotope's tabulated quadrupole moment Q (Stone, IAEA, INDC(NDS)-0833, 2021). A site's number counts its element's sites in the structure's order.", "The gradients are those of the magnetic state, whose order, uneven filling of the orbitals or slight distortion can give a site a gradient or an asymmetry that the structure's symmetry forbids. Where it makes a site's atoms differ, the largest is given. An NQR line leaves out the hyperfine field of that order, which would split it.", "The remaining notes are on the crystal's structure and ground state.", "r²SCAN+U can choose the wrong magnetic order, or give one to a crystal that really has none.", "A U can give moments to a compound with one d electron that really has none, as it does the metal SrVO₃, and VO₂, whose ions really pair.", "With a U, an order of the d orbitals can distort a crystal far more than it really does."], "caution": "Some of these results are doubtful; see the notes after them.", "structure": {"cell": {"a": 5.364, "b": 3.148, "c": 16.038, "beta": 90.3}, "sites": [["Na", "2a", 0, 0, 0], ["Na", "2c", 0, 0, 0.5], ["Na", "4i", 0.328, 0, 0.3297], ["Ti", "4i", 0.3361, 0, 0.8351], ["O", "4i", 0.0106, 0, 0.7694], ["O", "4i", 0.3383, 0, 0.0992], ["F", "4i", 0.3361, 0, 0.5851]], "relaxed_in": "r²SCAN+U (U = 1.4 eV on Ti)", "starting_structure": "a calculated one, made by putting other elements into a structure from the Materials Project or the Crystallography Open Database and relaxing it with the learned potential PET-OMat"}, "values": {"sites": {"Na1": {"Vzz_1e21_V_per_m2": -0.78, "asymmetry": 0.23, "Vzz_axis": "along c", "isotope": "23Na", "quadrupole_coupling_size_MHz": 1.96, "highest_NQR_line_MHz": 0.99}, "Na2": {"Vzz_1e21_V_per_m2": -0.49, "asymmetry": 0.18, "Vzz_axis": "at 46° to its shortest bond (to F)", "isotope": "23Na", "quadrupole_coupling_size_MHz": 1.22, "highest_NQR_line_MHz": 0.614}, "Na3": {"Vzz_1e21_V_per_m2": -0.63, "asymmetry": 0.21, "Vzz_axis": "along c", "isotope": "23Na", "quadrupole_coupling_size_MHz": 1.59, "highest_NQR_line_MHz": 0.801}, "Ti": {"Vzz_1e21_V_per_m2": -4.02, "asymmetry": 0.98, "isotope": "49Ti", "quadrupole_coupling_size_MHz": 24.0, "highest_NQR_line_MHz": 4.61}, "O1": {"Vzz_1e21_V_per_m2": -1.29, "asymmetry": 0.11, "isotope": "17O", "quadrupole_coupling_size_MHz": 0.797, "highest_NQR_line_MHz": 0.239}, "O2": {"Vzz_1e21_V_per_m2": -1.28, "asymmetry": 0.11, "isotope": "17O", "quadrupole_coupling_size_MHz": 0.791, "highest_NQR_line_MHz": 0.237}, "F": {"Vzz_1e21_V_per_m2": 0.72, "asymmetry": 0.33}}}, "ground_state": {"method": "r²SCAN+U", "program": "dft", "energy_above_hull_meV_per_atom": 5, "magnetic_order": "antiferromagnetic"}, "notes_on_the_results": {"notes": ["Where the asymmetry is near 1, Vzz's sign and axis say little.", "The remaining notes are on the crystal's structure and ground state.", "The crystal's relaxation began in space group P-3m1 with 12 atoms in the primitive cell, and didn't keep that symmetry.", "Against the structure on which the magnetic orders were first compared, the lowest one's relaxation shifts atoms by up to 0.06 Å.", "The electrons with a U may settle in several states, and this is the lowest that a search found in this cell."]}, "run_times": {"this_property": ["r²SCAN+U single point with electric field gradients (24 atoms, 144 k-points, spin-polarised): 37 s on 16 vCPUs (Intel Xeon)."]}}